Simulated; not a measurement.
{"formula": "LaSn2Sb", "space_group": "P4/mmm", "property": "optical response and colour of a metal", "method": {"name": "r²SCAN+rVV10", "program": "dft", "known_error": "In our tests on 21 metals, its reflectance near 633 nm missed the measured one by 4 percentage points in the median, but by 19 to 28 in copper, TiN and AuAl₂, and in an earlier test by 38 in VN."}, "notes": ["The spectrum is that of independent particles, without local fields or spin–orbit coupling. The free electrons' damping isn't calculated, but taken as 0.1 eV. The transitions between bands are smeared by 0.1 eV, and their lifetimes, which would smooth peaks and dips, are left out.", "A reflectance is a flat surface's at normal incidence, and the colour is that of its mirror reflection in daylight. They and ε are means over polarisations. The film is free-standing and has that mean ε, and the sunlight is AM1.5G. The sphere is far smaller than the wavelength, and a value for a range is a mean over photon energy.", "r²SCAN+rVV10 misplaces the f levels of La, so the transitions from or to them are unreliable.", "The lowest plasmon is taken as the first energy at which ε₁ rises through zero with an ε₂ under 2, or under 5 if that zero is sharp. The strongest peak of energy loss can lie far higher. Over 8 eV ε₁ often grazes zero, so the plasmon can be many eV wide, and another zero could have counted. Its energy hasn't been tested against measurement."], "values": {"unscreened_plasma_energy_of_free_electrons_eV": 7.19, "least_unscreened_plasma_energy_over_polarisations_eV": 6.49, "polarisation_of_plasmon_and_onset": "along c", "lowest_plasmon_eV": 13.81, "interband_onset_eV": null, "reflectance_percent": {"450 nm": 63, "550 nm": 67, "633 nm": 69, "650 nm": 70}, "permittivity_at_633_nm": {"ε1": -13, "ε2": 19}, "interband_ε2": {"0.5 eV": 75, "0.75 eV": 45, "1 eV": 30, "1.25 eV": 27, "1.5 eV": 24, "2 eV": 19, "3 eV": 13, "5 eV": 5.5}, "plasmonic_quality_−ε1/ε2_at_633_nm": 0.69, "colour_CIELAB": {"L*": 85, "a*": 0, "b*": 3, "C*": 3}, "sunlight_absorbed_by_an_opaque_piece_percent": 26, "daylight_through_a_10_nm_film_percent": 21, "width_of_hyperbolic_range_eV": 0.0, "absorption_of_a_small_sphere_in_water_um2_per_um3": {"400 to 700 nm": 14, "700 to 1350 nm": 3.0}, "mean_interband_ε2_from_800_to_2500_nm": 36}, "structure": {"cell": {"a": 4.676, "c": 5.035}, "sites": [["La", "1a", 0, 0, 0], ["Sn", "2e", 0, 0.5, 0.5], ["Sb", "1c", 0.5, 0.5, 0]], "relaxed_in": "r²SCAN+rVV10", "starting_structure": "a calculated one from the Alexandria database"}, "ground_state": {"method": "r²SCAN+rVV10", "program": "dft", "energy_above_hull_meV_per_atom": 118, "magnetic_order": "none"}, "notes_on_the_results": {"notes": ["The free electrons' plasma energy is 7.19 eV (6.5 across c and 8.4 along c). The plasmon is given for light polarised along c, where the crystal conducts best. With the transitions between bands, the lowest plasmon lies at 13.81 eV, where that polarisation's ε₁ rises through zero and ε₂, with the free electrons' part, is 0.32.", "For light polarised along c, the ε₂ of the transitions between bands is already over 1 at 0.3 eV, the lowest energy that is looked at, so no onset is given. A clear window, in which it stays under 1 just above the plasmon, is looked for only where the plasmon lies under 5 eV.", "The absorption of a small sphere of it in water has no strong, clear peak between 0.5 and 5 eV, but rises to 95 μm² per μm³ by 5 eV. The sphere's plasmon needs ε₁ near −3.5 and a small ε₂."]}, "run_times": {"this_property": ["r²SCAN+rVV10 single point with independent-particle optics (4 atoms, 588 k-points, 294-point k-mesh for the optics, 72 bands, k·p interpolation between the k-points): 39 s on 4 vCPUs (AMD EPYC)."]}}